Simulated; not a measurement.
{"formula": "PdSnSe", "space_group": "P2_13", "property": "Bader charges", "method": {"name": "r²SCAN, with Bader's analysis of the density", "program": "our DFT code", "known_error": "In our tests on over 100 crystals, our DFT code's and VASP's mean charges of an element differed by 0.01 e in the median, and by about 0.3 e at most, in perchlorates, where our DFT code's match a calculation with all the electrons."}, "notes": ["A Bader charge is not an oxidation state: in a salt it's usually smaller, and in an alloy it also counts how the atoms share the space.", "Our own script averages the atoms' charges, and gives any maximum of the density on a bond between two like atoms of a non-metal or metalloid to those atoms.", "Electrons between the atoms, as in an electride, count as an atom's unless the density has a maximum there.", "The values leave out spin–orbit coupling."], "caution": "The crystal's structure or ground state is in some doubt; see the notes after the results.", "values": {"mean_charges_e": {"Pd": -0.31, "Sn": 0.87, "Se": -0.56}, "mean_basin_volumes_Å3": {"Pd": 19.2, "Sn": 20.7, "Se": 23.5}}, "structure": {"cell": {"a": 6.331}, "sites": [["Pd", "4a", 0.0043, 0.0043, 0.0043], ["Sn", "4a", 0.3807, 0.3807, 0.3807], ["Se", "4a", 0.6249, 0.6249, 0.6249]], "relaxed_in": "r²SCAN", "starting_structure": "a calculated one, made by putting other elements into a structure from the Materials Project or the Crystallography Open Database and relaxing it with the learned potential PET-OMat"}, "ground_state": {"method": "r²SCAN", "program": "our DFT code", "energy_above_hull_meV_per_atom": 10, "magnetic_order": "none"}, "notes_on_the_results": {"notes": ["The remaining notes are on the crystal's structure and ground state.", "The crystal lies 10 meV per atom above another structure of this formula, one from our own calculations in space group Pca2_1.", "The ground state's bands, in r²SCAN, touch or overlap only slightly, and that functional can close a real gap."]}, "run_times": {"this_property": ["Our DFT code, r²SCAN single point with Bader charges (12 atoms, 432 k-points): 72 s on 4 vCPUs (Intel Xeon)."]}}